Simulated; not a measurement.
{"formula": "Ag3Sc3ZrTe8", "space_group": "R-3m", "property": "effective masses", "method": {"name": "r²SCAN+rVV10 without spin–orbit coupling or phonons, as the bare bands' conductivity masses, averaged over each edge's carriers at 300 K", "program": "The DFT code and BoltzTraP2 26.3.1", "known_error": "In our tests against HSE06 with spin–orbit coupling, r²SCAN's mean masses were 8% off for the electrons of 12 semiconductors and 13% off for the holes of nine, which were mostly too light."}, "notes": ["A carrier's mass is the harmonic mean over directions.", "The distance to the next band is the least at one k-point, among the states within 0.1 eV of the edge.", "Spin–orbit coupling on its heavy atoms can change the masses markedly.", "Spin–orbit coupling splits a degenerate valence top, and can make the holes' density-of-states mass lighter.", "Coordinates of k are in the reciprocal axes of the conventional cell.", "The remaining notes are on the crystal's structure and ground state.", "r²SCAN+rVV10 puts Cu's and Ag's filled d levels too high, so such a compound's gap is typically 0.6 to 1.1 eV too narrow, and can close.", "With spin–orbit coupling a gap in r²SCAN+rVV10 is usually too narrow, so it needn't be nearer the real one than the gap without."], "structure": {"cell": {"a": 8.294, "c": 21.056}, "sites": [["Ag", "9d", 0.5, 0, 0.5], ["Sc", "9e", 0.5, 0, 0], ["Zr", "3a", 0, 0, 0], ["Te", "6c", 0, 0, 0.2524], ["Te", "18h", 0.1662, 0.8338, 0.5863]], "relaxed_in": "r²SCAN+rVV10", "starting_structure": "a calculated one from the Alexandria database"}, "values": {"electron_mass_mₑ": 0.68, "electron_masses_by_direction_mₑ": {"in the ab plane": 0.72, "along c": 0.6}, "electron_density_of_states_mass_mₑ": 1.0, "effective_density_of_conduction_states_at_300_K_per_cm3": 2.6e+19, "conduction_bottom_at": "Γ", "distance_to_the_next_conduction_band_eV": 0.0, "hole_mass_mₑ": 0.24, "hole_masses_by_direction_mₑ": {"in the ab plane": 0.17, "along c": 1.0}, "hole_density_of_states_mass_mₑ": 0.55, "effective_density_of_valence_states_at_300_K_per_cm3": 1e+19, "valence_top_at": "zone-boundary point k = (0, 0, 1.5)", "distance_to_the_next_valence_band_eV": 0.0}, "ground_state": {"method": "r²SCAN+rVV10", "program": "dft", "energy_above_hull_meV_per_atom": 64, "magnetic_order": "none"}, "notes_on_the_results": {"notes": ["Two bands meet at the conduction bottom, to within 5 meV.", "Two bands meet at the valence top, to within 5 meV.", "The remaining notes are on the crystal's structure and ground state.", "Spin–orbit coupling takes the ground state's density of states at the Fermi level from 0.00 to 0.02 per eV per atom."]}, "run_times": {"this_property": ["r²SCAN+rVV10 single point with band energies, 6 runs (15 atoms, 4×4×4 k-mesh): from 11 s (bands at 19 k-points) to 58 s (bands at 320 k-points) on 16 vCPUs, summing to 3.2 min.", "BoltzTraP2, band interpolation and Boltzmann transport (15 atoms, 5 bands, 612 irreducible k-points): 9 s on 4 vCPUs (Intel Xeon).", "Together these used 52 vCPU-minutes."]}}